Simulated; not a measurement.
{"material": "Zr₂Cu on 3C-SiC(001)", "family": "contacts to silicon carbide", "design": {"semiconductor": "3C-SiC", "face": "(001)", "contact": "Zr2Cu"}, "name": "Zr₂Cu on 3C-SiC(001)", "semiconductor": "3C-SiC", "semiconductor_face": "(001)", "contact": "Zr2Cu", "contact_structure": "relaxed from COD 1524981", "contact_space_group": "I4/mmm", "spin": "none, so any magnetic order is left out", "terminating_element": null, "segregated_element": null, "method": "Periodic cells of alternating semiconductor and contact, each with two interfaces and its own orientation of the contact, which takes the strain. The learned potential PET-MAD chose each cell's endings and arrangement. Our DFT code then relaxed all but the semiconductor's middle in r²SCAN (PAW, 480 eV). A barrier joins r²SCAN's Fermi level to the bulk's HSE06 band edges through the electrostatic potential in that middle, with spin–orbit coupling in the valence edge. It and the interface energy are means of the cell's two interfaces. The interface energy is against the bulk semiconductor and the strained contact, whose strain energy is the learned potential's, at the chemical potentials given, which are in the middle of any range that is left free, and against the pure element for any added atoms. That with no reservoir has each cell at the potentials that favour it least, of those that the two crystals allow. A relaxation has settled once its forces are under 0.12 eV/Å and the next step promises under 0.03 eV, or once they are under 0.35 eV/Å and two steps have gained under 0.03 eV.", "check_against_measurements": {"summary": "This method failed its comparison with measurements on such contacts. Against 8 published barriers of cleanly laid or reacted contacts on bare 6H-SiC, it was 0.39 eV off (root mean square), and 0.18 eV too high on average. Seven more, on oxygen-covered 3C-SiC, were 0.71 eV too low. Over all 15, the difference between two contacts was 0.51 eV off, which is worse than the 0.41 eV of predicting none, and had the right sign in only 12 of 23 pairs that differ by 0.2 eV or more. Most compounds, and interface energies, are unchecked. The calculated gaps are 0.11 to 0.14 eV under the measured ones in Hara's thesis (Kyoto University). So these values are this method's, and aren't known to be a real contact's.", "properties": {}}, "notes": ["every interface is clean and at 0 K; the search lets the outer 3 to 4 Å of each crystal mix, which for a reactive metal can take up most or all of the contact, as that may be only 11 Å thick", "the search is short and can miss the lowest arrangement, and the barriers have no image lowering or band bending", "the k-mesh is shifted to leave out the zone's centre, so states at a band's very edge aren't sampled; a negative barrier means that the Fermi level lies in the band, and its size is rough", "VASP supplied the band edges' small steps from the k-mesh to the true extrema, and the spin–orbit shift"], "caution": "Some of these results are doubtful; see the notes after them.", "electron_barrier_eV": 0.13, "hole_barrier_eV": 2.09, "hse06_band_gap_eV": 2.22, "interface_energy_J_per_m2": 1.17, "interface_energy_with_no_reservoir_J_per_m2": 1.46, "values_are": "means over the cells", "cells_without_a_result": 0, "barrier_standard_error_eV": 0.16, "barrier_standard_error_is": "from the 0.27 eV by which such a contact's cells usually scatter", "chemical_potentials_against_the_elements_eV": {"Si": -0.36, "C": -0.36, "Zr": -0.1, "Cu": -0.2}, "cells": [{"contact_face": "(001)", "contact_strains_percent": [-4.3, -4.3], "area_angstrom2": 37.9, "formula": "C41Cu8Si36Zr20", "electron_barrier_eV": 0.11, "hole_barrier_eV": 2.11, "interface_energy_J_per_m2": 0.97, "rough_electron_barriers_at_the_semiconductors_upper_and_lower_faces_from_the_field_in_its_middle_eV": [-0.03, 0.26], "k_mesh": [4, 4, 1], "largest_force_eV_per_angstrom": 0.059, "relaxation_settled": true, "thickest_mixed_layer_angstrom": 0.2, "contact_atoms": 28, "contact_atoms_over_3.6_angstrom_from_the_semiconductors": 15, "structure_from_the_learned_potential": {"lattice_angstrom": [[6.157, 0.0, 0.0], [0.0, 6.157, 0.0], [-1.537, 1.513, 34.262]], "species": ["Zr", "Zr", "Zr", "Zr", "C", "Zr", "Zr", "Zr", "Zr", "C", "C", "C", "C", "Si", "Si", "Si", "Si", "C", "C", "C", "C", "Si", "Si", "Si", "Si", "C", "C", "C", "C", "Si", "Si", "Si", "Si", "C", "C", "C", "C", "Si", "Si", "Si", "Si", "C", "C", "C", "C", "Si", "Si", "Si", "Si", "C", "C", "C", "C", "Si", "Si", "Si", "Si", "C", "C", "C", "C", "Si", "Si", "Si", "Si", "C", "C", "C", "C", "Si", "Si", "Si", "Si", "C", "C", "C", "C", "Si", "Si", "Si", "Si", "C", "C", "C", "C", "Zr", "Zr", "Zr", "Zr", "Cu", "Cu", "Cu", "Cu", "Zr", "Zr", "Zr", "Zr", "Zr", "Zr", "Zr", "Zr", "Cu", "Cu", "Cu", "Cu"], "cartesian_positions_angstrom": [[4.615, 6.166, -13.224], [1.533, 3.085, -13.214], [4.613, 3.087, -13.156], [1.539, 6.163, -12.957], [1.538, 6.163, -10.765], [6.108, 4.59, -10.562], [3.131, 1.576, -10.563], [6.112, 1.583, -10.565], [3.125, 4.585, -10.563], [4.616, 6.162, -9.378], [1.538, 3.082, -9.364], [1.539, 6.159, -9.316], [4.616, 3.084, -9.295], [0.001, 3.081, -8.174], [3.077, 3.081, -8.174], [6.093, 6.16, -8.17], [3.144, 6.16, -8.168], [0.001, 1.538, -7.076], [0.001, 4.625, -7.076], [3.078, 4.624, -7.076], [3.077, 1.538, -7.076], [1.539, 1.535, -5.99], [1.539, 4.626, -5.99], [4.618, 1.543, -5.986], [4.618, 4.618, -5.986], [1.539, 0.002, -4.9], [1.539, 3.08, -4.91], [4.617, 0.002, -4.904], [4.618, 3.08, -4.902], [3.079, 3.079, -3.81], [3.079, 0.0, -3.81], [6.157, 3.079, -3.81], [6.157, 0.0, -3.81], [3.079, 4.618, -2.721], [3.079, 1.539, -2.721], [6.157, 4.618, -2.721], [6.157, 1.539, -2.721], [4.618, 1.539, -1.633], [4.618, 4.618, -1.633], [1.539, 1.539, -1.633], [1.539, 4.618, -1.633], [4.618, 3.079, -0.544], [4.618, 0.0, -0.544], [1.539, 3.079, -0.544], [1.539, 0.0, -0.544], [0.0, 0.0, 0.544], [0.0, 3.079, 0.544], [3.079, 0.0, 0.544], [3.079, 3.079, 0.544], [0.0, 1.539, 1.633], [0.0, 4.618, 1.633], [3.079, 1.539, 1.633], [3.079, 4.618, 1.633], [1.539, 4.618, 2.721], [1.539, 1.539, 2.721], [4.618, 4.618, 2.721], [4.618, 1.539, 2.721], [1.539, 0.0, 3.81], [1.539, 3.079, 3.81], [4.618, 0.0, 3.81], [4.618, 3.079, 3.81], [3.079, 3.077, 4.898], [3.079, -0.002, 4.897], [6.157, 3.077, 4.897], [6.157, -0.001, 4.897], [6.158, 1.538, 5.991], [3.079, 4.616, 5.991], [6.157, 4.616, 5.991], [3.079, 1.537, 5.991], [1.54, 1.536, 7.077], [1.54, 4.614, 7.076], [4.619, 4.614, 7.077], [4.618, 1.535, 7.077], [1.54, -0.004, 8.165], [4.618, 6.153, 8.166], [1.539, 3.075, 8.165], [4.618, 3.075, 8.166], [3.079, 6.152, 9.264], [6.158, 6.152, 9.263], [6.158, 3.074, 9.263], [3.078, 3.074, 9.264], [6.154, 4.615, 10.444], [3.075, 1.536, 10.445], [3.075, 4.615, 10.446], [6.154, 1.536, 10.444], [4.621, -0.002, 11.602], [4.617, 3.075, 11.602], [1.54, 6.156, 11.604], [1.536, 3.076, 11.604], [3.083, 4.61, 13.522], [3.082, 1.528, 13.534], [6.149, 4.608, 13.538], [6.15, 1.53, 13.551], [4.604, 3.075, 15.259], [4.604, 6.133, 15.26], [1.551, 3.075, 15.253], [1.55, 6.132, 15.254], [3.079, 4.601, 17.606], [3.078, 1.523, 17.526], [6.159, 4.602, 17.516], [6.158, 1.524, 17.476], [1.442, 6.226, 19.321], [1.442, 2.981, 19.322], [4.717, 6.228, 19.321], [4.717, 2.979, 19.321]]}, "structure_relaxed_in_r2scan": {"lattice_angstrom": [[6.157, 0.0, 0.0], [0.0, 6.157, 0.0], [-1.539, 1.527, 34.37]], "species": ["Zr", "Zr", "Zr", "Zr", "C", "Zr", "Zr", "Zr", "Zr", "C", "C", "C", "C", "Si", "Si", "Si", "Si", "C", "C", "C", "C", "Si", "Si", "Si", "Si", "C", "C", "C", "C", "Si", "Si", "Si", "Si", "C", "C", "C", "C", "Si", "Si", "Si", "Si", "C", "C", "C", "C", "Si", "Si", "Si", "Si", "C", "C", "C", "C", "Si", "Si", "Si", "Si", "C", "C", "C", "C", "Si", "Si", "Si", "Si", "C", "C", "C", "C", "Si", "Si", "Si", "Si", "C", "C", "C", "C", "Si", "Si", "Si", "Si", "C", "C", "C", "C", "Zr", "Zr", "Zr", "Zr", "Cu", "Cu", "Cu", "Cu", "Zr", "Zr", "Zr", "Zr", "Zr", "Zr", "Zr", "Zr", "Cu", "Cu", "Cu", "Cu"], "cartesian_positions_angstrom": [[4.618, 6.16, -13.435], [1.535, 3.08, -13.418], [4.614, 3.081, -13.029], [1.54, 6.158, -12.936], [1.539, 6.159, -10.758], [6.1, 4.565, -10.593], [3.134, 1.595, -10.593], [6.1, 1.596, -10.594], [3.134, 4.564, -10.593], [4.617, 6.159, -9.44], [1.539, 3.08, -9.422], [1.538, 6.158, -9.309], [4.617, 3.08, -9.256], [-0.004, 3.08, -8.178], [3.081, 3.08, -8.178], [6.105, 6.158, -8.197], [3.13, 6.158, -8.197], [0.002, 1.531, -7.078], [0.002, 4.628, -7.079], [3.076, 4.628, -7.078], [3.076, 1.531, -7.078], [1.539, 1.529, -5.99], [1.539, 4.629, -5.99], [4.618, 1.542, -5.988], [4.618, 4.617, -5.989], [1.539, 0.0, -4.891], [1.539, 3.079, -4.907], [4.618, 0.0, -4.899], [4.618, 3.079, -4.899], [3.079, 3.079, -3.81], [3.079, 0.0, -3.81], [6.157, 3.079, -3.81], [6.157, 0.0, -3.81], [3.079, 4.618, -2.721], [3.079, 1.539, -2.721], [6.157, 4.618, -2.721], [6.157, 1.539, -2.721], [4.618, 1.539, -1.633], [4.618, 4.618, -1.633], [1.539, 1.539, -1.633], [1.539, 4.618, -1.633], [4.618, 3.079, -0.544], [4.618, 0.0, -0.544], [1.539, 3.079, -0.544], [1.539, 0.0, -0.544], [0.0, 0.0, 0.544], [0.0, 3.079, 0.544], [3.079, 0.0, 0.544], [3.079, 3.079, 0.544], [0.0, 1.539, 1.633], [0.0, 4.618, 1.633], [3.079, 1.539, 1.633], [3.079, 4.618, 1.633], [1.539, 4.618, 2.721], [1.539, 1.539, 2.721], [4.618, 4.618, 2.721], [4.618, 1.539, 2.721], [1.539, 0.0, 3.81], [1.539, 3.079, 3.81], [4.618, 0.0, 3.81], [4.618, 3.079, 3.81], [3.079, 3.079, 4.9], [3.079, 0.0, 4.9], [6.157, 3.078, 4.9], [6.157, 0.001, 4.9], [6.157, 1.539, 5.995], [3.078, 4.618, 5.993], [6.157, 4.618, 5.994], [3.079, 1.539, 5.994], [1.54, 1.539, 7.081], [1.539, 4.618, 7.08], [4.617, 4.618, 7.08], [4.617, 1.539, 7.082], [1.54, -0.001, 8.17], [4.617, 6.156, 8.17], [1.539, 3.079, 8.17], [4.617, 3.079, 8.17], [3.078, 6.156, 9.274], [6.158, 6.155, 9.271], [6.157, 3.079, 9.271], [3.078, 3.079, 9.274], [6.157, 4.617, 10.446], [3.078, 1.538, 10.447], [3.078, 4.617, 10.454], [6.157, 1.538, 10.449], [4.624, 0.002, 11.601], [4.617, 3.073, 11.601], [1.54, 6.158, 11.602], [1.533, 3.072, 11.603], [3.082, 4.612, 13.567], [3.08, 1.531, 13.538], [6.152, 4.612, 13.534], [6.152, 1.531, 13.592], [4.614, 3.075, 15.248], [4.613, 6.144, 15.25], [1.542, 3.076, 15.245], [1.542, 6.144, 15.246], [3.078, 4.608, 17.655], [3.077, 1.531, 17.438], [6.157, 4.609, 17.449], [6.157, 1.53, 17.516], [1.455, 6.227, 19.334], [1.454, 2.988, 19.335], [4.701, 6.23, 19.332], [4.701, 2.986, 19.332]]}}, {"contact_face": "(101)", "contact_strains_percent": [3.4, -2.2], "area_angstrom2": 56.9, "formula": "C54Cu12Si54Zr30", "electron_barrier_eV": 0.24, "hole_barrier_eV": 1.98, "interface_energy_J_per_m2": 1.25, "k_mesh": [6, 4, 1], "largest_force_eV_per_angstrom": 0.08, "relaxation_settled": true, "thickest_mixed_layer_angstrom": 0.0, "contact_atoms": 42, "contact_atoms_over_3.6_angstrom_from_the_semiconductors": 27, "structure_from_the_learned_potential": {"lattice_angstrom": [[-6.157, 0.0, 0.0], [-3.079, -9.236, 0.0], [3.013, 2.135, 34.273]], "species": ["Zr", "Zr", "Zr", "Cu", "Cu", "Cu", "Zr", "Zr", "Zr", "Zr", "Zr", "Zr", "C", "C", "C", "C", "C", "C", "Si", "Si", "Si", "Si", "Si", "Si", "C", "C", "C", "C", "C", "C", "Si", "Si", "Si", "Si", "Si", "Si", "C", "C", "C", "C", "C", "C", "Si", "Si", "Si", "Si", "Si", "Si", "C", "C", "C", "C", "C", "C", "Si", "Si", "Si", "Si", "Si", "Si", "C", "C", "C", "C", "C", "C", "Si", "Si", "Si", "Si", "Si", "Si", "C", "C", "C", "C", "C", "C", "Si", "Si", "Si", "Si", "Si", "Si", "C", "C", "C", "C", "C", "C", "Si", "Si", "Si", "Si", "Si", "Si", "C", "C", "C", "C", "C", "C", "Si", "Si", "Si", "Si", "Si", "Si", "C", "C", "C", "C", "C", "C", "Si", "Si", "Si", "Si", "Si", "Si", "Zr", "Zr", "Zr", "Zr", "Zr", "Zr", "Cu", "Cu", "Cu", "Zr", "Zr", "Zr", "Zr", "Zr", "Zr", "Cu", "Cu", "Cu", "Zr", "Zr", "Zr", "Zr", "Zr", "Zr", "Cu", "Cu", "Cu", "Zr", "Zr", "Zr"], "cartesian_positions_angstrom": [[-5.536, -0.646, -13.299], [-7.483, -6.789, -13.217], [-6.471, -3.708, -13.255], [-3.778, -2.911, -12.673], [-6.097, -9.097, -12.637], [-4.81, -5.787, -12.456], [-1.561, -1.567, -10.917], [-4.65, -1.548, -10.663], [-3.127, -7.807, -10.589], [-3.035, -4.573, -10.531], [-6.183, -7.739, -10.39], [-6.144, -4.546, -10.336], [-4.598, -6.163, -9.401], [-7.705, -6.149, -9.392], [-4.627, -9.166, -9.342], [-1.54, -3.145, -9.31], [-4.606, -3.18, -9.255], [-7.714, -9.119, -9.272], [-3.06, -3.084, -8.186], [-3.1, -9.215, -8.198], [-3.077, -6.169, -8.196], [-3.077, -0.015, -8.185], [-6.17, -3.048, -8.16], [-6.145, -6.158, -8.154], [-3.075, -1.542, -7.095], [-6.166, -1.517, -7.091], [-3.072, -4.626, -7.07], [-6.153, -7.702, -7.066], [-3.084, -7.691, -7.064], [-6.16, -4.609, -7.064], [-4.618, -1.534, -5.998], [-1.542, -1.533, -5.99], [-7.7, -7.693, -5.988], [-4.61, -4.62, -5.988], [-1.544, -4.625, -5.982], [-4.615, -7.688, -5.981], [-1.54, -3.075, -4.904], [-1.54, 0.002, -4.901], [-4.618, -3.073, -4.908], [-4.618, -0.001, -4.905], [-7.696, -6.159, -4.894], [-4.619, -6.154, -4.894], [-6.157, -6.157, -3.81], [-6.157, -3.079, -3.81], [-3.079, -6.157, -3.81], [-3.079, -3.079, -3.81], [-3.079, 0.0, -3.81], [0.0, 0.0, -3.81], [-6.157, -4.618, -2.721], [-6.157, -1.539, -2.721], [-3.079, -4.618, -2.721], [-3.079, -1.539, -2.721], [-6.157, -7.696, -2.721], [-3.079, -7.696, -2.721], [-4.618, -7.696, -1.633], [-4.618, -4.618, -1.633], [-7.696, -7.696, -1.633], [-1.539, -4.618, -1.633], [-1.539, -1.539, -1.633], [-4.618, -1.539, -1.633], [-4.618, -6.157, -0.544], [-4.618, -3.079, -0.544], [-7.696, -6.157, -0.544], [-1.539, -3.079, -0.544], [-1.539, 0.0, -0.544], [-4.618, 0.0, -0.544], [-3.079, -9.236, 0.544], [-3.079, -6.157, 0.544], [-6.157, -9.236, 0.544], [-6.157, -6.157, 0.544], [-6.157, -3.079, 0.544], [-3.079, -3.079, 0.544], [-3.079, -7.696, 1.633], [-3.079, -4.618, 1.633], [-6.157, -7.696, 1.633], [-6.157, -4.618, 1.633], [-6.157, -1.539, 1.633], [-3.079, -1.539, 1.633], [-4.618, -1.539, 2.721], [-7.696, -7.696, 2.721], [-1.539, -1.539, 2.721], [-4.618, -7.696, 2.721], [-4.618, -4.618, 2.721], [-1.539, -4.618, 2.721], [-7.696, -9.236, 3.81], [-7.696, -6.157, 3.81], [-4.618, -9.236, 3.81], [-4.618, -6.157, 3.81], [-4.618, -3.079, 3.81], [-1.539, -3.079, 3.81], [-3.083, -3.086, 4.895], [-6.152, -9.233, 4.894], [-6.152, -3.086, 4.892], [-3.083, -9.23, 4.892], [-3.086, -6.156, 4.899], [-6.149, -6.162, 4.896], [-6.159, -1.541, 5.97], [-3.078, -1.542, 5.976], [-6.135, -4.63, 5.999], [-3.101, -7.688, 6.002], [-6.136, -7.693, 6.003], [-3.099, -4.624, 6.011], [-7.696, -7.716, 7.037], [-4.623, -1.572, 7.038], [-7.686, -4.6, 7.044], [-1.536, -1.514, 7.047], [-4.618, -7.685, 7.132], [-4.624, -4.644, 7.133], [-7.688, -6.159, 8.049], [-4.634, -0.028, 8.08], [-1.509, -3.056, 8.096], [-4.624, -9.206, 8.212], [-4.626, -3.118, 8.211], [-4.619, -6.171, 8.361], [-3.006, -2.812, 9.163], [-3.168, -0.282, 9.189], [-6.088, -0.271, 9.227], [-6.207, -2.758, 9.253], [-2.888, -6.174, 9.312], [-6.363, -6.155, 9.351], [-4.558, -4.522, 10.576], [-4.677, -7.89, 10.605], [-7.548, -4.284, 11.325], [-7.854, -7.635, 11.416], [-3.135, -1.601, 11.504], [-6.181, -1.428, 11.702], [-5.714, -6.239, 12.808], [-4.64, -3.375, 13.007], [-6.319, -8.951, 13.185], [-3.055, -5.379, 13.657], [-3.875, -8.353, 13.744], [-1.929, -2.239, 14.02], [-6.304, -4.418, 14.773], [-7.27, -7.338, 14.901], [-5.063, -1.27, 14.767], [-4.572, -6.427, 15.703], [-2.532, -0.11, 15.778], [-3.797, -3.55, 15.687], [-2.187, -5.353, 17.003], [-3.13, -8.494, 16.934], [-1.035, -2.316, 16.948], [-5.318, -4.626, 17.857], [-6.314, -7.61, 17.871], [-4.179, -1.54, 17.793], [-3.783, -6.582, 19.099], [-1.798, -0.478, 19.047], [-2.817, -3.554, 19.125], [-7.412, -5.611, 20.107], [-8.418, -8.737, 19.866], [-6.324, -2.589, 19.894]]}, "structure_relaxed_in_r2scan": {"lattice_angstrom": [[-6.157, 0.0, 0.0], [-3.079, -9.236, 0.0], [2.995, 2.144, 34.307]], "species": ["Zr", "Zr", "Zr", "Cu", "Cu", "Cu", "Zr", "Zr", "Zr", "Zr", "Zr", "Zr", "C", "C", "C", "C", "C", "C", "Si", "Si", "Si", "Si", "Si", "Si", "C", "C", "C", "C", "C", "C", "Si", "Si", "Si", "Si", "Si", "Si", "C", "C", "C", "C", "C", "C", "Si", "Si", "Si", "Si", "Si", "Si", "C", "C", "C", "C", "C", "C", "Si", "Si", "Si", "Si", "Si", "Si", "C", "C", "C", "C", "C", "C", "Si", "Si", "Si", "Si", "Si", "Si", "C", "C", "C", "C", "C", "C", "Si", "Si", "Si", "Si", "Si", "Si", "C", "C", "C", "C", "C", "C", "Si", "Si", "Si", "Si", "Si", "Si", "C", "C", "C", "C", "C", "C", "Si", "Si", "Si", "Si", "Si", "Si", "C", "C", "C", "C", "C", "C", "Si", "Si", "Si", "Si", "Si", "Si", "Zr", "Zr", "Zr", "Zr", "Zr", "Zr", "Cu", "Cu", "Cu", "Zr", "Zr", "Zr", "Zr", "Zr", "Zr", "Cu", "Cu", "Cu", "Zr", "Zr", "Zr", "Zr", "Zr", "Zr", "Cu", "Cu", "Cu", "Zr", "Zr", "Zr"], "cartesian_positions_angstrom": [[-5.574, -0.644, -13.285], [-7.512, -6.814, -13.256], [-6.502, -3.718, -13.235], [-3.724, -2.899, -12.71], [-6.109, -9.132, -12.663], [-4.846, -5.753, -12.51], [-1.569, -1.595, -10.977], [-4.634, -1.542, -10.693], [-3.125, -7.842, -10.571], [-3.015, -4.6, -10.628], [-6.199, -7.724, -10.418], [-6.129, -4.545, -10.312], [-4.599, -6.174, -9.391], [-7.691, -6.149, -9.376], [-4.633, -9.183, -9.352], [-1.537, -3.144, -9.318], [-4.603, -3.168, -9.259], [-7.715, -9.104, -9.278], [-3.059, -3.082, -8.197], [-3.104, -9.226, -8.194], [-3.072, -6.161, -8.194], [-3.075, -0.022, -8.195], [-6.168, -3.046, -8.157], [-6.147, -6.168, -8.139], [-3.077, -1.544, -7.094], [-6.165, -1.522, -7.088], [-3.073, -4.624, -7.078], [-6.15, -7.709, -7.065], [-3.085, -7.693, -7.074], [-6.157, -4.614, -7.064], [-4.615, -1.536, -5.999], [-1.546, -1.535, -5.992], [-7.701, -7.697, -5.989], [-4.609, -4.62, -5.988], [-1.544, -4.626, -5.985], [-4.613, -7.691, -5.98], [-1.54, -3.077, -4.905], [-1.539, -0.0, -4.9], [-4.618, -3.075, -4.907], [-4.618, -0.002, -4.904], [-7.696, -6.16, -4.896], [-4.618, -6.154, -4.894], [-6.157, -6.157, -3.81], [-6.157, -3.079, -3.81], [-3.079, -6.157, -3.81], [-3.079, -3.079, -3.81], [-3.079, 0.0, -3.81], [0.0, 0.0, -3.81], [-6.157, -4.618, -2.721], [-6.157, -1.539, -2.721], [-3.079, -4.618, -2.721], [-3.079, -1.539, -2.721], [-6.157, -7.696, -2.721], [-3.079, -7.696, -2.721], [-4.618, -7.696, -1.633], [-4.618, -4.618, -1.633], [-7.696, -7.696, -1.633], [-1.539, -4.618, -1.633], [-1.539, -1.539, -1.633], [-4.618, -1.539, -1.633], [-4.618, -6.157, -0.544], [-4.618, -3.079, -0.544], [-7.696, -6.157, -0.544], [-1.539, -3.079, -0.544], [-1.539, 0.0, -0.544], [-4.618, 0.0, -0.544], [-3.079, -9.236, 0.544], [-3.079, -6.157, 0.544], [-6.157, -9.236, 0.544], [-6.157, -6.157, 0.544], [-6.157, -3.079, 0.544], [-3.079, -3.079, 0.544], [-3.079, -7.696, 1.633], [-3.079, -4.618, 1.633], [-6.157, -7.696, 1.633], [-6.157, -4.618, 1.633], [-6.157, -1.539, 1.633], [-3.079, -1.539, 1.633], [-4.618, -1.539, 2.721], [-7.696, -7.696, 2.721], [-1.539, -1.539, 2.721], [-4.618, -7.696, 2.721], [-4.618, -4.618, 2.721], [-1.539, -4.618, 2.721], [-7.696, -9.236, 3.81], [-7.696, -6.157, 3.81], [-4.618, -9.236, 3.81], [-4.618, -6.157, 3.81], [-4.618, -3.079, 3.81], [-1.539, -3.079, 3.81], [-3.081, -3.086, 4.9], [-6.152, -9.23, 4.9], [-6.154, -3.086, 4.897], [-3.082, -9.228, 4.9], [-3.085, -6.157, 4.904], [-6.151, -6.16, 4.9], [-6.153, -1.54, 5.974], [-3.075, -1.54, 5.976], [-6.139, -4.628, 5.991], [-3.097, -7.688, 6.004], [-6.139, -7.691, 6.001], [-3.094, -4.624, 6.002], [-7.694, -7.715, 7.053], [-4.615, -1.567, 7.055], [-7.688, -4.603, 7.052], [-1.532, -1.514, 7.056], [-4.62, -7.686, 7.143], [-4.624, -4.631, 7.128], [-7.688, -6.161, 8.075], [-4.627, -0.026, 8.093], [-1.504, -3.056, 8.085], [-4.627, -9.214, 8.215], [-4.609, -3.112, 8.212], [-4.626, -6.151, 8.341], [-2.974, -2.848, 9.204], [-3.177, -0.275, 9.24], [-6.085, -0.276, 9.251], [-6.205, -2.787, 9.276], [-2.898, -6.184, 9.326], [-6.342, -6.162, 9.367], [-4.52, -4.556, 10.574], [-4.681, -7.933, 10.657], [-7.458, -4.276, 11.39], [-7.889, -7.599, 11.47], [-3.216, -1.633, 11.526], [-6.216, -1.399, 11.684], [-5.725, -6.214, 12.866], [-4.75, -3.4, 13.013], [-6.281, -8.923, 13.175], [-3.052, -5.362, 13.58], [-3.852, -8.361, 13.759], [-1.943, -2.222, 14.065], [-6.356, -4.383, 14.83], [-7.298, -7.299, 14.91], [-5.028, -1.253, 14.783], [-4.564, -6.424, 15.629], [-2.514, -0.029, 15.755], [-3.817, -3.606, 15.627], [-2.212, -5.326, 17.026], [-3.135, -8.493, 16.93], [-1.048, -2.283, 16.974], [-5.351, -4.626, 17.851], [-6.305, -7.597, 17.872], [-4.16, -1.548, 17.772], [-3.829, -6.607, 19.118], [-1.876, -0.46, 19.118], [-2.848, -3.526, 19.193], [-7.45, -5.63, 20.134], [-8.445, -8.758, 19.813], [-6.355, -2.603, 19.866]]}}, {"contact_face": "(001)", "contact_strains_percent": [7.0, 7.0], "area_angstrom2": 47.4, "formula": "C55Cu12Si50Zr26", "electron_barrier_eV": 0.03, "hole_barrier_eV": 2.19, "interface_energy_J_per_m2": 1.29, "k_mesh": [4, 4, 1], "largest_force_eV_per_angstrom": 0.066, "relaxation_settled": true, "thickest_mixed_layer_angstrom": 0.0, "contact_atoms": 38, "contact_atoms_over_3.6_angstrom_from_the_semiconductors": 20, "structure_from_the_learned_potential": {"lattice_angstrom": [[3.079, 6.157, 0.0], [-6.157, 3.079, 0.0], [-1.431, 3.201, 38.165]], "species": ["Zr", "Zr", "Zr", "Zr", "Cu", "Cu", "Cu", "Cu", "Zr", "Zr", "Zr", "Zr", "Zr", "C", "C", "C", "C", "C", "Si", "Si", "Si", "Si", "Si", "C", "C", "C", "C", "C", "Si", "Si", "Si", "Si", "Si", "C", "C", "C", "C", "C", "Si", "Si", "Si", "Si", "Si", "C", "C", "C", "C", "C", "Si", "Si", "Si", "Si", "Si", "C", "C", "C", "C", "C", "Si", "Si", "Si", "Si", "Si", "C", "C", "C", "C", "C", "Si", "Si", "Si", "Si", "Si", "C", "C", "C", "C", "C", "Si", "Si", "Si", "Si", "Si", "C", "C", "C", "C", "C", "Si", "Si", "Si", "Si", "Si", "C", "C", "C", "C", "C", "Si", "Si", "Si", "Si", "Si", "C", "C", "C", "C", "C", "Si", "Si", "Si", "Si", "Si", "C", "C", "C", "C", "C", "Zr", "Zr", "Zr", "Zr", "Zr", "Cu", "Cu", "Cu", "Cu", "Zr", "Zr", "Zr", "Zr", "Zr", "Zr", "Zr", "Zr", "Cu", "Cu", "Cu", "Cu", "Zr", "Zr", "Zr", "Zr"], "cartesian_positions_angstrom": [[-3.197, 4.634, -14.227], [-1.677, 7.677, -13.859], [-0.138, 3.069, -13.834], [1.426, 6.139, -13.594], [-2.475, 2.628, -12.711], [-5.151, 3.829, -12.695], [-1.207, 5.39, -12.665], [-3.978, 6.568, -12.631], [-3.085, 4.614, -10.585], [-3.036, 7.744, -10.48], [0.045, 4.586, -10.484], [-0.032, 1.581, -10.48], [-0.011, 7.653, -10.465], [1.54, 6.159, -9.369], [-4.61, 3.087, -9.361], [-1.542, 3.087, -9.36], [-1.552, 6.159, -9.364], [-4.616, 6.159, -9.354], [-3.082, 6.143, -8.185], [-3.075, 3.101, -8.183], [-6.152, 3.084, -8.172], [-0.008, 6.154, -8.173], [0.001, 3.082, -8.163], [-3.078, 1.548, -7.087], [-3.079, 7.695, -7.085], [-0.001, 1.542, -7.074], [-0.001, 4.622, -7.073], [-3.078, 4.622, -7.068], [-1.539, 7.698, -5.994], [-1.543, 1.542, -5.989], [1.543, 4.62, -5.988], [-4.617, 4.62, -5.984], [-1.541, 4.621, -5.982], [-4.619, 3.078, -4.904], [1.539, 3.081, -4.902], [1.539, 6.159, -4.904], [-1.54, 3.079, -4.902], [-1.539, 6.162, -4.903], [0.0, 6.157, -3.81], [-3.079, 3.079, -3.81], [-3.079, 6.157, -3.81], [0.0, 0.0, -3.81], [0.0, 3.079, -3.81], [-3.079, 1.539, -2.721], [-3.079, 4.618, -2.721], [-3.079, 7.696, -2.721], [0.0, 1.539, -2.721], [0.0, 4.618, -2.721], [1.539, 4.618, -1.633], [-1.539, 1.539, -1.633], [-1.539, 4.618, -1.633], [-1.539, 7.696, -1.633], [-4.618, 4.618, -1.633], [1.539, 6.157, -0.544], [-1.539, 3.079, -0.544], [-1.539, 6.157, -0.544], [-4.618, 3.079, -0.544], [1.539, 3.079, -0.544], [-3.079, 6.157, 0.544], [0.0, 0.0, 0.544], [0.0, 3.079, 0.544], [0.0, 6.157, 0.544], [-3.079, 3.079, 0.544], [-3.079, 7.696, 1.633], [0.0, 1.539, 1.633], [0.0, 4.618, 1.633], [-3.079, 1.539, 1.633], [-3.079, 4.618, 1.633], [-1.539, 4.618, 2.721], [-1.539, 7.696, 2.721], [-4.618, 4.618, 2.721], [1.539, 4.618, 2.721], [-1.539, 1.539, 2.721], [-1.539, 6.157, 3.81], [-4.618, 3.079, 3.81], [1.539, 3.079, 3.81], [1.539, 6.157, 3.81], [-1.539, 3.079, 3.81], [0.0, 3.076, 4.898], [0.0, 6.155, 4.898], [-3.078, 3.077, 4.898], [-3.078, 6.155, 4.898], [0.0, -0.002, 4.898], [-3.078, 4.616, 5.991], [0.001, 4.615, 5.99], [0.001, 1.537, 5.991], [-3.077, 7.694, 5.991], [0.0, 7.694, 5.989], [-4.616, 4.614, 7.079], [1.54, 4.614, 7.078], [-1.537, 7.692, 7.078], [-1.539, 1.536, 7.077], [-1.538, 4.614, 7.078], [1.542, 3.075, 8.171], [1.541, 6.153, 8.17], [-1.539, 3.075, 8.171], [-1.538, 6.153, 8.173], [-4.614, 3.074, 8.172], [0.001, 3.072, 9.251], [0.003, -0.003, 9.252], [-3.077, 6.148, 9.257], [0.002, 6.155, 9.255], [-3.076, 3.073, 9.261], [0.001, 1.534, 10.337], [-3.078, 7.692, 10.342], [-0.0, 4.613, 10.34], [-3.083, 4.613, 10.352], [0.005, 7.69, 10.353], [1.54, 4.61, 11.431], [-1.534, 4.606, 11.44], [-1.543, 7.697, 11.44], [-1.521, 1.529, 11.451], [-4.634, 4.615, 11.454], [1.534, 3.071, 12.622], [1.541, 6.155, 12.626], [-1.537, 3.064, 12.629], [-4.622, 3.084, 12.631], [-1.543, 6.15, 12.636], [-0.047, 7.709, 13.74], [-3.032, 4.578, 13.746], [0.042, 4.655, 13.752], [-3.112, 7.651, 13.752], [-0.008, 1.547, 13.852], [-4.214, 5.495, 15.906], [-5.394, 2.735, 15.937], [-0.804, 3.597, 15.962], [1.081, 7.084, 15.98], [-1.57, 6.254, 16.866], [1.514, 4.741, 17.092], [-3.11, 3.198, 17.136], [0.004, 1.644, 17.498], [-0.823, 4.043, 19.151], [-3.795, 5.564, 19.159], [0.681, 6.984, 19.147], [-2.288, 8.488, 19.155], [-3.097, 3.201, 20.572], [-0.018, 1.655, 20.684], [-1.564, 6.265, 20.859], [1.519, 4.742, 20.766], [-0.863, 3.909, 22.285], [-3.828, 5.421, 22.292], [0.703, 7.128, 22.276], [-2.246, 8.638, 22.28]]}, "structure_relaxed_in_r2scan": {"lattice_angstrom": [[3.079, 6.157, 0.0], [-6.157, 3.079, 0.0], [-1.492, 3.182, 38.178]], "species": ["Zr", "Zr", "Zr", "Zr", "Cu", "Cu", "Cu", "Cu", "Zr", "Zr", "Zr", "Zr", "Zr", "C", "C", "C", "C", "C", "Si", "Si", "Si", "Si", "Si", "C", "C", "C", "C", "C", "Si", "Si", "Si", "Si", "Si", "C", "C", "C", "C", "C", "Si", "Si", "Si", "Si", "Si", "C", "C", "C", "C", "C", "Si", "Si", "Si", "Si", "Si", "C", "C", "C", "C", "C", "Si", "Si", "Si", "Si", "Si", "C", "C", "C", "C", "C", "Si", "Si", "Si", "Si", "Si", "C", "C", "C", "C", "C", "Si", "Si", "Si", "Si", "Si", "C", "C", "C", "C", "C", "Si", "Si", "Si", "Si", "Si", "C", "C", "C", "C", "C", "Si", "Si", "Si", "Si", "Si", "C", "C", "C", "C", "C", "Si", "Si", "Si", "Si", "Si", "C", "C", "C", "C", "C", "Zr", "Zr", "Zr", "Zr", "Zr", "Cu", "Cu", "Cu", "Cu", "Zr", "Zr", "Zr", "Zr", "Zr", "Zr", "Zr", "Zr", "Cu", "Cu", "Cu", "Cu", "Zr", "Zr", "Zr", "Zr"], "cartesian_positions_angstrom": [[-3.131, 4.63, -14.24], [-1.601, 7.68, -13.763], [-0.056, 3.072, -13.839], [1.491, 6.147, -13.488], [-2.347, 2.702, -12.653], [-5.056, 3.83, -12.665], [-1.191, 5.385, -12.66], [-3.942, 6.513, -12.617], [-3.087, 4.613, -10.567], [-3.053, 7.745, -10.479], [0.049, 4.571, -10.502], [-0.065, 1.599, -10.495], [-0.044, 7.648, -10.47], [1.534, 6.158, -9.363], [-4.614, 3.088, -9.357], [-1.548, 3.085, -9.349], [-1.555, 6.15, -9.359], [-4.623, 6.153, -9.351], [-3.086, 6.146, -8.184], [-3.081, 3.091, -8.181], [-6.155, 3.086, -8.174], [-0.011, 6.151, -8.173], [-0.005, 3.08, -8.16], [-3.08, 1.541, -7.077], [-3.083, 7.696, -7.078], [-0.002, 1.539, -7.067], [-0.004, 4.619, -7.067], [-3.082, 4.619, -7.066], [-1.542, 7.696, -5.991], [-1.544, 1.539, -5.987], [1.54, 4.618, -5.987], [-4.618, 4.617, -5.983], [-1.544, 4.619, -5.983], [-4.619, 3.077, -4.9], [1.538, 3.079, -4.899], [1.538, 6.157, -4.9], [-1.54, 3.078, -4.899], [-1.54, 6.159, -4.9], [0.0, 6.157, -3.81], [-3.079, 3.079, -3.81], [-3.079, 6.157, -3.81], [0.0, 0.0, -3.81], [0.0, 3.079, -3.81], [-3.079, 1.539, -2.721], [-3.079, 4.618, -2.721], [-3.079, 7.696, -2.721], [0.0, 1.539, -2.721], [0.0, 4.618, -2.721], [1.539, 4.618, -1.633], [-1.539, 1.539, -1.633], [-1.539, 4.618, -1.633], [-1.539, 7.696, -1.633], [-4.618, 4.618, -1.633], [1.539, 6.157, -0.544], [-1.539, 3.079, -0.544], [-1.539, 6.157, -0.544], [-4.618, 3.079, -0.544], [1.539, 3.079, -0.544], [-3.079, 6.157, 0.544], [0.0, 0.0, 0.544], [0.0, 3.079, 0.544], [0.0, 6.157, 0.544], [-3.079, 3.079, 0.544], [-3.079, 7.696, 1.633], [0.0, 1.539, 1.633], [0.0, 4.618, 1.633], [-3.079, 1.539, 1.633], [-3.079, 4.618, 1.633], [-1.539, 4.618, 2.721], [-1.539, 7.696, 2.721], [-4.618, 4.618, 2.721], [1.539, 4.618, 2.721], [-1.539, 1.539, 2.721], [-1.539, 6.157, 3.81], [-4.618, 3.079, 3.81], [1.539, 3.079, 3.81], [1.539, 6.157, 3.81], [-1.539, 3.079, 3.81], [-0.0, 3.08, 4.899], [-0.0, 6.158, 4.899], [-3.079, 3.08, 4.899], [-3.079, 6.159, 4.899], [-0.0, 0.002, 4.899], [-3.079, 4.62, 5.989], [-0.001, 4.619, 5.99], [-0.0, 1.541, 5.991], [-3.079, 7.699, 5.99], [-0.001, 7.697, 5.989], [-4.617, 4.62, 7.079], [1.539, 4.621, 7.079], [-1.54, 7.699, 7.079], [-1.541, 1.543, 7.079], [-1.54, 4.62, 7.079], [1.54, 3.082, 8.169], [1.538, 6.16, 8.169], [-1.541, 3.082, 8.17], [-1.54, 6.16, 8.169], [-4.617, 3.082, 8.169], [-0.001, 3.08, 9.254], [0.0, 0.008, 9.254], [-3.078, 6.158, 9.257], [-0.002, 6.164, 9.257], [-3.08, 3.083, 9.261], [-0.001, 1.544, 10.337], [-3.079, 7.702, 10.338], [-0.003, 4.622, 10.338], [-3.081, 4.624, 10.348], [-0.001, 7.7, 10.347], [1.538, 4.623, 11.43], [-1.538, 4.616, 11.446], [-1.546, 7.709, 11.444], [-1.53, 1.543, 11.451], [-4.629, 4.625, 11.455], [1.531, 3.083, 12.621], [1.543, 6.166, 12.619], [-1.534, 3.075, 12.629], [-4.626, 3.096, 12.63], [-1.543, 6.162, 12.634], [-0.052, 7.734, 13.744], [-3.033, 4.592, 13.759], [0.054, 4.677, 13.76], [-3.128, 7.652, 13.765], [-0.01, 1.548, 13.834], [-4.264, 5.468, 15.892], [-5.343, 2.759, 15.915], [-0.832, 3.525, 15.929], [1.143, 7.042, 15.942], [-1.557, 6.231, 16.754], [1.525, 4.706, 17.012], [-3.098, 3.175, 17.132], [0.012, 1.612, 17.514], [-0.823, 4.112, 19.138], [-3.758, 5.611, 19.153], [0.665, 6.889, 19.139], [-2.268, 8.372, 19.143], [-3.088, 3.173, 20.39], [-0.006, 1.631, 20.51], [-1.544, 6.248, 21.06], [1.528, 4.724, 20.94], [-0.855, 3.835, 22.304], [-3.81, 5.302, 22.314], [0.716, 7.225, 22.3], [-2.232, 8.681, 22.304]]}}], "notes_on_the_results": {"notes": ["at electron barriers under 0.02 eV the Fermi level is inside r²SCAN's own conduction band, whose electrons may hold the barrier up", "the search could add or remove atoms at the chemical potentials given, as if from a reservoir, and the interface energy includes what that gained; had the two crystals been their only source, with pure elements left over, the same cells would give 1.46 J/m², or less if those elements reacted in turn"]}, "run_times": ["structure search with the learned potential PET-MAD, 4 runs (105 to 150 atoms): 599 to 803 s each on 16 vCPUs (AMD EPYC, Intel Xeon).", "r²SCAN relaxation in our DFT code, 3 runs (105 to 150 atoms): 88 to 110 s each on 16 vCPUs (AMD EPYC).", "r²SCAN single point in our DFT code (105 atoms): 206 s on 16 vCPUs (AMD EPYC).", "r²SCAN single point in our DFT code, 2 runs (143 to 150 atoms): 119 to 208 s each on 16 vCPUs (AMD EPYC)."]}